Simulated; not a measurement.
{"formula": "Sc2Mn2Ge2C", "space_group": "I4/mmm", "property": "magnetic ground state among collinear orders", "method": {"name": "r²SCAN", "program": "dft", "known_error": "On metals of V to Ni other than oxides and halides in our tests, it told rightly whether a magnet has a net moment or is an antiferromagnet in 82 of 96, made strong magnets' net moments 14% too large on average, and gave moments to 13 of 22 that have no magnetic order. Its competing phases and elements may have used any of our builds. Put on one zero, their energies agreed within 0.13 meV per atom in nine of ten, but about one magnetic run in fifty ended in another state."}, "notes": ["The moments are spins alone, and a site's is that within a sphere whose radius is about 0.4 of its atom's shortest bond.", "Plain r²SCAN's moments in the antiferromagnetic metals that we tested were about right where the measured ones are large, but 1 to 2 μB too high where those are about 2 μB or less. Plain r²SCAN also gives moments, small or large, to many metals that have no magnetic order."], "caution": "Some of these results are doubtful; see the notes after them.", "values": {"magnetic_order": "antiferromagnetic", "kind_of_order_is_decided_in_this_method": true, "net_moment_μB_per_formula_unit": 0.0, "site_moments_μB": {"Mn": [2.91, -2.91], "Ge": [0.07, -0.07, 0.0]}, "list_of_orders": [{"order": "the ground state's order (spins opposed in half of the Mn–Mn pairs at 2.84 Å, none of the other Mn–Mn pairs at 4.02 Å and half of the Mn–Mn pairs at 6.96 Å)", "energy_meV_per_magnetic_atom": -19.9}, {"order": "parallel spins", "energy_meV_per_magnetic_atom": 0}, {"order": "spins opposed in half of the Mn–Mn pairs at 2.84 Å, all of the other Mn–Mn pairs at 4.02 Å and none of the Mn–Mn pairs at 6.96 Å", "energy_meV_per_magnetic_atom": 2.6}, {"order": "spins opposed in all of the Mn–Mn pairs at 2.84 Å, none of the other Mn–Mn pairs at 4.02 Å and none of the Mn–Mn pairs at 6.96 Å", "energy_meV_per_magnetic_atom": 116}]}, "structure": {"cell": {"a": 3.97, "c": 13.921}, "sites": [["Sc", "4e", 0, 0, 0.1639], ["Mn", "4c", 0, 0.5, 0], ["Ge", "4e", 0, 0, 0.3664], ["C", "2a", 0, 0, 0]], "relaxed_in": "r²SCAN", "starting_structure": "a calculated one from the Alexandria database"}, "ground_state": {"method": "r²SCAN", "program": "dft", "energy_above_hull_meV_per_atom": 0}, "notes_on_the_results": {"notes": ["By their coarse meshes of k-points, the list's energies can be several meV off.", "Spins are opposed in half of the Mn–Mn pairs at 2.81 Å and in half at 3.97 Å.", "This is the lowest state found from eight collinear starts. The list's distances and energies, per Mn, are from rougher runs with fewer k-points, on the structure relaxed from parallel spins. With the two compared states relaxed and with the full k-points, this state lies 45 meV per Mn below parallel spins. The list leaves out further states, from +10.4 up.", "In its magnetic order, a distortion strains the crystal by up to 0.3% and shifts atoms by up to 0.04 Å, which is averaged out in the structure that is given."]}}